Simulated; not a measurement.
{"film": "amorphous Ga–Zn oxide (Ga:Zn = 1:2)", "defect": "one H in an oxygen vacancy", "method": "Plane-wave PAW DFT in VASP 6.6.1, with the potentials In_d, Ga_d_GW, Zn, O and H, at 450 eV, in a periodic amorphous cell of about 72 metal atoms, made self-consistent at the one k-point (¼, ¼, ¼). Each run begins with a rough one in PBEsol, which in a charged cell gives a BRMIX warning, as it starts from neutral atoms. Every run is a single point at a structure that r²SCAN relaxed in our DFT code, in a cell that a learned potential had quenched. A defect's structure is a minimum from a search about one site. It needn't be the lowest there, nor its charge the stable one. The cell has one defect for about 100 O, and a uniform background cancels any charge. Its O are matched to the perfect film's by the least movement, which also names any vacant site, and a distance from the defect is from the nearest of that site and its H. r²SCAN and LAK are meta-GGAs, and HSE06 is a screened hybrid. A shift is a core electron's binding energy, as XPS sees it, less its element's mean in the perfect cell. An initial-state shift has no hole, and is that of the depth of r²SCAN's 1s level, for the metals too. A shift with the hole comes from the cost in total energy of taking an electron from one atom's O 1s, In 3d, Ga 2p or Zn 2p shell and out of the cell, while the valence electrons relax, without spin, and the atoms and the other core electrons are held. That cost less the 1s level's depth is set against its mean over eight O, or two atoms of that metal, drawn at random from the perfect cell, and the difference is added to the initial-state shift. A defect's cell is aligned with the perfect one on the levels of the half of the atoms that lie furthest from the defect. The atoms described are any hydroxyl's O, the nearest metal to any H on metal and, where electrons are trapped, the nearby metal or pair of metals whose spheres gain most s electrons in r²SCAN. Beside an H, those must also match the metals that hold the electrons in our DFT code. If that leaves no O or no metal, the most changed one is added, which is that within 4 Å whose 1s level the defect moves most, up or down. In, Ga and Zn count as bonded to O within 2.65, 2.35 and 2.5 Å, and to H within 2.45, 2.2 and 2.25, and H to O within 1.3.", "film's_making": "The film is modelled by 7 cubic, periodic and stoichiometric cells of 156 atoms, with no surface and no hydrogen of their own. A learned potential cooled each from a melt, at 30 K/ps from 1,900 to 700 K, at no pressure. Most compositions were cooled more slowly, but those like this one then tend to crystallise. 1 more of this film's cells was dropped for beginning to crystallise. r²SCAN relaxed the cells to zero pressure, though a cube keeps a shear stress of about 1 GPa, and aged them: it put a vacancy (neutral, and +2) or a proton at each O, or a hydride beside each metal atom, relaxed, undid that and relaxed again, and kept any form that was over 0.04 eV lower with no O–O or metal–metal bond. A wider search can still find lower ones. A sputtered or ALD film isn't made so, and its structure may differ.", "known_errors": "An initial-state shift can have the wrong sign beside a defect: in our first 450 or so defects, r²SCAN's hole added 0.4 to 1.0 eV at a hydroxyl, and took 0.3 to 1.0 eV from a metal with trapped electrons, 0.2 ± 0.1 from a hydride's metal and 0.1 ± 0.2 from an O beside a vacancy. Beside a charged defect that was alone, with no free carriers, the shifts would be roughly 0.2 eV higher for each positive charge and lower for each negative one, which can be 100% of them, and that isn't added. The few drawn atoms leave the zero of the shifts with a hole unsure by about 0.04 eV, or 8% of a shift of 0.5 eV. In five defects' cells, a cutoff of 600 eV or four k-points moved r²SCAN's shifts by at most 0.01 eV, or 2% of their mean size. Between gases, such shifts were within about 5% of those of PySCF with all electrons, though each metal had only two or three gases. No larger cell was tried, and no second code has repeated a film.", "lab_check": "Against hydroxyls' measured O 1s shifts in eight crystalline hydroxides and oxyhydroxides, r²SCAN's were 14% (0.16 eV) off on average, mostly too small, which passes our bar of 25%. LAK's and HSE06's were 12% off. In amorphous InGaZnO₄, ZnGa₂O₄ and ZnAl₂O₄, seven separations of O 1s from a metal's line, less the same in that metal's own oxide, were 92% (0.23 eV) off in r²SCAN, which misses that bar, though the sources themselves scatter by 0.1 to 0.3 eV. The shifts of metal–metal bonds in GaSe and InSe had the right sign and were 33% too small, but are too few for a test. No shift at a vacancy or a hydride was checked.", "series": "XPS shifts: single H atoms in oxygen vacancies in amorphous Ga–Zn oxide (Ga:Zn = 1:2)", "cell": {"name": "cell 4, site 75", "atoms_with_no_defect": "Ga24 Zn48 O84", "side_Å": 12.56, "film's_density_g/cm³": 5.14}, "charge": "+1", "hydrogen_is": "H on metal", "metals_about_the_vacant_site_in_the_perfect_film": "Ga3", "atoms_within_4_Å_of_the_defect_or_described_below,_by_their_numbers_in_this_cell,_xyz_in_Å": "the vacant site: -0.83 -0.21 -0.19; H 155: 0.00 0.00 0.00; Ga 3: -0.13 1.17 -1.23; Ga 6: -0.71 -0.01 1.59; O 89: -2.41 0.00 0.87; Ga 10: -3.13 -1.16 -0.46; O 114: 0.67 2.58 -0.34; O 74: -1.75 1.91 -1.67; O 79: 0.46 0.32 -2.72; O 139: 0.05 1.41 2.44; O 142: -0.52 -1.62 2.34; Zn 56: 1.53 2.19 1.41; O 72: -3.36 -0.43 -2.14; O 130: -2.71 -2.87 -0.70; Zn 51: 0.57 -2.92 1.42; O 92: 3.00 0.88 1.19; O 87: 0.50 -3.28 -0.51; Zn 45: -1.10 -3.50 -1.54; Zn 40: 3.14 -0.95 1.64; Ga 18: -4.13 0.44 1.53; Zn 57: -0.55 -0.96 -3.89; Zn 35: -3.40 2.61 -0.58; Zn 58: -2.66 1.21 -3.32", "about_this_form": ["The film doesn't go back once this defect is undone, so its changes include a lasting rearrangement."], "atoms": [{"line": "O 1s of atom 89", "is": "the most changed O within 4 Å", "neighbours_(and_how_many_O_each_metal_has)": "Ga at 1.85 Å (3 O), Ga at 1.90 Å (4 O), Ga at 1.90 Å (4 O)", "from_the_defect_Å": 1.91, "in_the_perfect_film": "Ga at 1.84 Å (4 O), Ga at 1.84 Å (4 O), Ga at 1.96 Å (5 O)", "moved_from_there_Å": 0.88, "initial-state_shift_in_r²SCAN_eV": 0.75, "of_which_the_change_from_the_perfect_film_eV": 0.61, "shift_with_the_hole_eV": {"r²SCAN": 0.92, "LAK": 0.94, "HSE06": 1.02}}, {"line": "Ga 2p of atom 3", "is": "the nearest metal to an H on metal", "neighbours": "O at 1.82, 1.83 and 1.85 Å; H at 1.71 Å; nearest metal Zn at 3.07 Å", "from_the_defect_Å": 1.71, "in_the_perfect_film": "O at 1.80, 1.84, 1.87 and 1.88 Å; nearest metal Zn at 3.14 Å", "moved_from_there_Å": 0.22, "initial-state_shift_in_r²SCAN_eV": 0.73, "of_which_the_change_from_the_perfect_film_eV": 0.51, "shift_with_the_hole_eV": {"r²SCAN": 0.6, "LAK": 0.57, "HSE06": 0.68}}], "other_atoms_within_4_Å": {"columns": "the atom (and its neighbours), its distance from the defect in Å, its initial-state shift in r²SCAN, and the change in that from the perfect film, in eV", "rows": ["Ga 6 (3 O and 1 H, was 4 O) 1.74 0.75 0.44", "Ga 10 (4 O, was 5 O) 2.50 0.26 -0.18", "O 114 (GaZn3) 2.68 0.52 -0.12", "O 74 (Ga2Zn2) 2.74 0.12 -0.23", "O 79 (Ga2Zn) 2.77 0.32 0.34", "O 139 (Ga2Zn) 2.82 0.53 0.00", "O 142 (GaZn2, was GaZn3) 2.89 -0.08 -0.10", "Zn 56 (4 O) 3.02 -0.08 -0.09", "O 72 (GaZn3) 3.20 0.36 0.35", "O 130 (GaZn2, was GaZn3) 3.29 -0.06 -0.25", "Zn 51 (4 O) 3.29 0.05 -0.21", "O 92 (Zn4) 3.35 0.11 -0.15", "O 87 (GaZn2) 3.36 -0.06 -0.16", "Zn 45 (4 O) 3.57 -0.02 -0.11", "Zn 40 (3 O) 3.67 0.79 -0.14", "Ga 18 (4 O) 3.78 0.21 0.25", "Zn 57 (4 O) 3.78 0.15 0.42", "Zn 35 (4 O) 3.83 0.08 -0.10", "Zn 58 (5 O) 3.89 0.16 0.10"]}, "initial-state_shifts_in_r²SCAN_of_the_cell's_83_O": {"mean_change_from_the_perfect_film_of_the_10_within_4_Å_eV": 0.03, "greatest_eV": {"here": 0.75, "at_the_same_sites_in_the_perfect_film": 0.81}, "number_over_+0.8_eV": {"here": 0, "at_the_same_sites_in_the_perfect_film": 1}}, "rough_addition_to_the_shifts_beside_the_defect_if_it_were_alone,_with_no_background_or_free_carriers,_as_a_point_charge_in_the_film's_calculated_static_permittivity_eV": 0.25, "mean_seconds_for_one_hole_on_16_vCPUs,_with_the_last_two_starting_from_r²SCAN's_orbitals": {"the start in PBEsol": 261, "r²SCAN": 328, "LAK": 326, "HSE06": 2508}, "run_times": ["r²SCAN ground state, with core levels and field gradients, in VASP, 2 runs (156 atoms): 446 to 521 s each on 16 vCPUs (Intel Xeon).", "single points with a core hole in r²SCAN, then LAK, then HSE06, in VASP, 2 runs (156 atoms): 3,128 to 3,723 s each on 16 vCPUs (AMD EPYC, Intel Xeon).", "LAK ground state, with core levels and field gradients, in VASP (156 atoms): 715 s on 16 vCPUs (AMD EPYC).", "HSE06 ground state, with core levels and field gradients, in VASP (156 atoms): 2,623 s on 16 vCPUs (AMD EPYC)."]}